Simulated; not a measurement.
{"formula": "PtCuAuZn", "space_group": "Pmmm", "property": "electric field gradients and quadrupole couplings", "method": {"name": "r²SCAN", "program": "dft", "known_error": "These runs use's own PAW data, which differ from the ground state's."}, "notes": ["The gradients are for atoms at rest. Vzz is the tensor's principal value of largest size. A coupling is the size of eQVzz/h, for the isotope's tabulated quadrupole moment Q (Stone, IAEA, INDC(NDS)-0833, 2021).", "Spin–orbit coupling is left out, which can move the gradients at and beside Pt and Au. In our tests it moved some heavy elements' by next to nothing, and Bi's in Bi₂Se₃ by over half.", "We haven't compared a gradient at Pt with measurement, so the known error doesn't cover it."], "caution": "Some of these results are doubtful; see the notes after them.", "values": {"sites": {"Pt": {"Vzz_1e21_V_per_m2": -11.5, "asymmetry": 0.54}, "Cu": {"Vzz_1e21_V_per_m2": 2.42, "asymmetry": 1.0, "isotope": "63Cu", "quadrupole_coupling_size_MHz": 12.9, "highest_NQR_line_MHz": 7.41}, "Au": {"Vzz_1e21_V_per_m2": 20.6, "asymmetry": 0.49, "Vzz_axis": "along a", "isotope": "197Au", "quadrupole_coupling_size_MHz": 272, "highest_NQR_line_MHz": 141}, "Zn": {"Vzz_1e21_V_per_m2": 3.05, "asymmetry": 0.07, "isotope": "67Zn", "quadrupole_coupling_size_MHz": 9.01, "highest_NQR_line_MHz": 2.7}}}, "structure": {"cell": {"a": 3.643, "b": 3.916, "c": 4.018}, "sites": [["Pt", "1a", 0, 0, 0], ["Cu", "1d", 0.5, 0, 0.5], ["Au", "1g", 0, 0.5, 0.5], ["Zn", "1f", 0.5, 0.5, 0]], "relaxed_in": "r²SCAN", "starting_structure": "a calculated one from the Open Quantum Materials Database"}, "ground_state": {"method": "r²SCAN", "program": "dft", "energy_above_hull_meV_per_atom": 21, "magnetic_order": "none"}, "notes_on_the_results": {"notes": ["By Löwdin's projections in the DFT code, Au's d orbitals hold 9.73 electrons, and dxy + dx²−y² − (dxz + dyz)/2 − dz² is −0.03, with z along the axis of Vzz. These counts move charge from anions to cations, so they compare only between sites with like neighbours, and to about 0.03 electron. A positive imbalance makes Vzz more positive, but uneven p orbitals, which aren't counted, often outweigh it.", "The gradient at Pt is what is left of large parts that cancel.", "The gradient at Au is less sure than the known error says. Those of linear gold(I) were 11 to 38% too small, and those of square-planar gold(III) up to 1.9 mm/s off, most of all where the measured one is near zero.", "At Pt, Cu and Zn, a coarser mesh of k-points may change the gradient by up to a quarter, or by 0.04 × 10²¹ V/m² where it is small.", "Where the asymmetry is near 1, Vzz's sign and axis say little."]}, "run_times": {"this_property": ["r²SCAN single point with electric field gradients (4 atoms, 17,556 k-points): 33 s on 16 vCPUs (Intel Xeon).", "r²SCAN single point with electric field gradients on a coarser k-mesh as a check (4 atoms, 6,720 k-points): 64 s on 4 vCPUs (Intel Xeon).", "r²SCAN single point (4 atoms, 3,640 k-points): 41 s on 4 vCPUs (AMD EPYC).", "Together these used 16 vCPU-minutes."]}}